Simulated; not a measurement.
{"formula": "ThOs2B2", "space_group": "Fddd", "property": "electric field gradients and quadrupole couplings", "method": {"name": "r²SCAN", "program": "dft", "known_error": "These runs use's own PAW data, which differ from the ground state's."}, "notes": ["The gradients are for atoms at rest. Vzz is the tensor's principal value of largest size. A coupling is the size of eQVzz/h, for the isotope's tabulated quadrupole moment Q (Stone, IAEA, INDC(NDS)-0833, 2021).", "Spin–orbit coupling is left out, which can move the gradients at and beside Th and Os. In our tests it moved some heavy elements' by next to nothing, and Bi's in Bi₂Se₃ by over half.", "We haven't compared a gradient at Th and Os with measurement, so the known error doesn't cover it."], "caution": "Some of these results are doubtful; see the notes after them.", "structure": {"origin_choice": 2, "cell": {"a": 6.6, "b": 9.075, "c": 10.123}, "sites": [["Th", "8a", 0.125, 0.125, 0.125], ["Os", "16g", 0.125, 0.125, 0.4875], ["B", "16f", 0.125, 0.4418, 0.125]], "relaxed_in": "r²SCAN", "starting_structure": "a calculated one from the Materials Project"}, "values": {"sites": {"Th": {"Vzz_1e21_V_per_m2": 14.6, "asymmetry": 0.33, "isotope": "229Th", "quadrupole_coupling_size_MHz": 1098, "highest_NQR_line_MHz": 323}, "Os": {"Vzz_1e21_V_per_m2": 32.9, "asymmetry": 0.26, "Vzz_axis": "at 66° to its shortest bond (to B)", "isotope": "189Os", "quadrupole_coupling_size_MHz": 685, "highest_NQR_line_MHz": 346}, "B": {"Vzz_1e21_V_per_m2": -1.11, "asymmetry": 0.87, "isotope": "11B", "quadrupole_coupling_size_MHz": 1.09, "highest_NQR_line_MHz": 0.609}}}, "ground_state": {"method": "r²SCAN", "program": "dft", "energy_above_hull_meV_per_atom": 0, "magnetic_order": "none"}, "notes_on_the_results": {"notes": ["By Löwdin's projections in the DFT code, Os's d orbitals hold 6.92 electrons, and dxy + dx²−y² − (dxz + dyz)/2 − dz² is −0.22, with z along the axis of Vzz. These counts move charge from anions to cations, so they compare only between sites with like neighbours, and to about 0.03 electron. A positive imbalance makes Vzz more positive, but uneven p orbitals, which aren't counted, often outweigh it.", "At Th and B, a coarser mesh of k-points may change the gradient by up to a quarter, or by 0.04 × 10²¹ V/m² where it is small.", "Where the asymmetry is near 1, Vzz's sign and axis say little."]}, "run_times": {"this_property": ["r²SCAN single point with electric field gradients (10 atoms, 2,592 k-points): 3.4 min on 4 vCPUs (Intel Xeon).", "r²SCAN single point with electric field gradients on a coarser k-mesh as a check (10 atoms, 1,372 k-points): 62 s on 4 vCPUs (Intel Xeon).", "r²SCAN single point (10 atoms, 576 k-points): 25 s on 4 vCPUs (AMD EPYC).", "Together these used 20 vCPU-minutes."]}}